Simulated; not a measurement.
{"formula": "NbV2B", "space_group": "Cmcm", "property": "relaxed structure and formation energy", "method": {"name": "r²SCAN", "program": "dft", "known_error": "On alloys and other crystals with few anions or none in our tests, it missed measured formation enthalpies by 0.05 eV per atom and volumes by 1.5% on average. Its competing phases and elements may have used any of our builds. Put on one zero, their energies agreed within 0.13 meV per atom in nine of ten, but about one magnetic run in fifty ended in another state."}, "notes": ["A learned potential took the relaxation's first steps, and DFT finished it. No distortion of lower symmetry was looked for, except any that an order of spins or orbitals brings, so the crystal may be unstable against one.", "The hull is built from a list of measured and predicted phases of these elements, in the same method. Most of those were relaxed by a learned potential and then loosely by DFT, which in a few left the potential's cell as it was.", "In our tests the cohesive energies of 22 transition metals missed by 0.4 eV per atom on average, and a compound carries its elements' errors in proportion.", "The states at the Fermi level are averaged over about 0.1 eV.", "The formation energy is relative to bcc Nb, bcc V and α-rhombohedral B.", "Our list of phases has no other structure of this formula, so none was compared."], "structure": {"cell": {"a": 3.183, "b": 8.94, "c": 7.033}, "sites": [["Nb", "4c", 0, 0.048, 0.25], ["V", "8f", 0, 0.3475, 0.0548], ["B", "4c", 0, 0.7613, 0.25]], "relaxed_in": "r²SCAN", "before_relaxation": {"source": "a calculated one from the Alexandria database", "space_group": "Cmcm", "cell": {"a": 3.195, "b": 8.96, "c": 7.07}, "sites": [["Nb", "4c", 0, 0.048, 0.25], ["V", "8f", 0, 0.3477, 0.0549], ["B", "4c", 0, 0.7613, 0.25]]}}, "values": {"formation_energy_eV_per_atom": -0.451, "energy_above_hull_meV_per_atom": 63, "cohesive_energy_eV_per_atom": 5.94, "band_gap_eV": 0.0, "states_at_fermi_level_per_eV_per_atom": 0.68, "unenhanced_sommerfeld_coefficient_mJ_per_K2_per_mol_of_atoms": 1.59, "density_g_per_cm3": 6.82, "volume_Å3_per_atom": 12.51, "magnetic_order": "none", "dimensions_of_bonding": 3, "is_polar": false, "nearest_neighbours_Å": {"V–B": 2.24, "Nb–B": 2.48}, "neighbours": {"Nb": "3 B (2 at 2.48 and 1 at 2.56 Å), 10 V (4 at 2.76, 4 at 2.83 and 2 at 3.01 Å) and 2 Nb at 3.18 Å", "V": "3 B (2 at 2.24 and 1 at 2.35 Å), 6 V (4 at 2.48 to 2.83 and 2 at 3.18 Å) and 5 Nb (2 at 2.76, 2 at 2.83 and 1 at 3.01 Å)", "B": "6 V (4 at 2.24 and 2 at 2.35 Å) and 3 Nb (2 at 2.48 and 1 at 2.56 Å)"}, "lowest_mixture_of_other_formulas": [{"formula": "NbV2", "space_group": "P6_3/mmc", "share_of_atoms": 0.375, "formation_energy_eV_per_atom": -0.063, "structure_is_by_analogy": true}, {"formula": "V3B2", "space_group": "P4/mbm", "share_of_atoms": 0.312, "formation_energy_eV_per_atom": -0.796, "structure_is_from": "the Materials Project"}, {"formula": "Nb2VB2", "space_group": "P4/mbm", "share_of_atoms": 0.312, "formation_energy_eV_per_atom": -0.773, "structure_is_by_analogy": true}], "energy_above_that_mixture_meV_per_atom": 63}, "notes_on_the_results": {"notes": ["No lower state came from starting with parallel or opposed spins."]}, "run_times": {"relaxation_and_ground_state": ["The learned potential PET-OMat, first guess at the structure, which DFT may not use (8 atoms): 7 s on 4 vCPUs (AMD EPYC).", "r²SCAN single point, 9 runs (8 atoms): from 9 s (324 k-points, light settings) to 21 s (324 k-points, spin-polarised, light settings) on 4 vCPUs (AMD EPYC), summing to 2.4 min.", "r²SCAN single point, 2 runs (16 atoms, 162 k-points, spin-polarised, light settings): 9 s each on 16 vCPUs (AMD EPYC).", "r²SCAN relaxation (8 atoms, 432 k-points, 7 steps): 9 s on 16 vCPUs (AMD EPYC).", "r²SCAN single point with band energies (8 atoms, 432 k-points, bands at 360 k-points): 9 s on 16 vCPUs (AMD EPYC).", "Together these used 19 vCPU-minutes."]}}